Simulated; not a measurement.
{"formula": "YCrO4", "space_group": "I4_1/amd", "property": "the elastic constants, and the bulk, shear and Young's moduli", "method": {"name": "small strains, starting from the crystal as relaxed in revTPSS", "program": "VASP 6.6.1", "run_in": "revTPSS", "as_run": ["VASP strained the relaxed crystal, in revTPSS."], "in_general": "The cell is strained slightly along each independent direction, its atoms are relaxed, and the elastic constants are read from the stresses, in the ground state's own method and magnetic order. The moduli are Hill's means for a dense polycrystal at 0 K. They say how a perfect crystal gives at first, and nothing of when it yields or breaks. Our DFT code, VASP or ABINIT gives the forces and stresses, and our own scripts fit the constants to them. Outside our DFT code they also relax the atoms, and they correct VASP's stress for its cutoff.", "caveats": ["The ground state's runs didn't search the filling of the open d or f shell, so a state of lower energy, perhaps with a gap, may have been missed."]}, "notes": ["VASP strained the relaxed crystal, in revTPSS."], "caution": "Some of these results are doubtful; see the notes after them.", "structure": {"origin_choice": 2, "cell": {"a": 7.151, "c": 6.245}, "sites": [["Y", "4a", 0, 0.75, 0.125], ["Cr", "4b", 0, 0.25, 0.375], ["O", "16h", 0, 0.0665, 0.2012]], "relaxed_in": "revTPSS", "starting_structure": "a measured one from the Crystallography Open Database"}, "values": {"bulk_modulus_in_GPa": 129, "shear_modulus_in_GPa": 42, "Young's_modulus_in_GPa": 115}, "notes_on_the_results": {"notes": ["Elastic constants in GPa (atoms relaxed under strains of about 2%, x along a and y in the plane of a and b): C₁₁ = 214, C₁₂ = 57.6, C₁₃ = 84.8, C₃₃ = 298, C₄₄ = 44.6, C₆₆ = 11.2.", "A polycrystal, by Hill's mean: bulk modulus 129 GPa, shear modulus 42.4 GPa, Young's modulus 115 GPa, Poisson's ratio 0.35. The crystal is so anisotropic that the mean is only a rough guide, since Reuss's and Voigt's bounds put the shear modulus between 31.4 and 53.4 GPa."]}, "run_times": {"this_calculation": ["The learned potential PET-OMat, finite-difference Hessian to precondition DFT's relaxation, 5 runs (12 atoms): 10 to 15 s each on 4 vCPUs (AMD EPYC), summing to 61 s.", "VASP, revTPSS relaxation in a fixed cell for the elastic constants, 5 runs (12 atoms, 10×10×10 k-mesh, spin-polarised): from 9.3 min (2 steps) to 3.8 h (4 steps) on 32 vCPUs, summing to 6.7 h.", "Together these used 216 vCPU-hours."]}}